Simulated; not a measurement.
{"step": "Zr(CH3CH(CH2)CH3)CpCl2* → ZrCpCl2* + CH3CH(CH2)CH3*", "abbreviations": {"CH3CH(CH2)CH3": "isobutyl, C4H9", "Cp": "cyclopentadienyl, C5H5"}, "face": "D0₂₃-ZrAl₃(110)", "about": "Part of a network of reactions for the thermal atomic layer deposition of ZrAl3 on itself. The slab was cut from the crystal at rev-vdW-DF2's lattice (a = 4.007, c = 17.296 Å), and is 8.6 Å thick, with its lowest 57% of atoms held and Al outermost. In rev-vdW-DF2 it had the lowest surface energy of 26 endings of 5 low-index faces that aren't polar, each in its smallest cell, at chemical potentials midway between those of the film's equilibria with its two neighbouring solids. In rev-vdW-DF2's tests of this slab with Cl, CO and an adatom, a finer k-mesh than the energies' moved an energy of adsorption by up to 0.03 eV (1.9%), a wider cell (where the site was the same) by 0.01 eV (0.7%), and more held layers by 0.05 eV (3.6%), where the percentages are of those energies' mean size. The film is taken to be this form of the crystal, though it may grow in another, or be amorphous.", "method": "Plane-wave PAW DFT in our DFT code. rev-vdW-DF2 made the structures and vibrations, from starts that learned potentials proposed, and r²SCAN+rVV10, optB88-vdW and RPBE are single points on those structures. optB88-vdW is close kin to rev-vdW-DF2, so their agreement shows little, and RPBE has no dispersion, so it binds large fragments too weakly. A star marks what is adsorbed. Each fragment is alone in its cell on a clean face, where a film that grows is crowded and rough. Energies are electronic, with no zero-point energy unless they say so. The slab is Al110Zr30, with its lowest 80 atoms held, in a cell of 2.45 nm² by 27.5 Å, with a dipole correction. Its k-mesh is 2×2 shifted for structures and 2×2 shifted for energies, which are extrapolated from a Gaussian smearing of 0.2 eV. Each energy had a search for lower electronic states. rev-vdW-DF2's also tested for a magnet, and the other methods have spin only where it found one. Wavenumbers are with the slab held still, so by the reduced mass the stretch of a bond to one of its atoms is too low, by up to about half where that atom is much the lighter. Reactants and products are each at their lowest found, and apart, from runs that aren't among those timed here. Atoms count as bonded within 1.22 times the sum of their covalent radii plus 0.1 Å, and hollows of different stacking aren't told apart.", "search": "The learned potential PET-MAD began 18 scans and 40 guesses with the bonds half made, and refined the lowest, which it also tried at 24 other places. Another learned potential climbed from 32 copies of the lowest tops. DFT tried 4 of the lowest paths, and a lower one may exist. Moves between sites and conformers are taken to be faster than the step. One calculator jumped between all these structures, which is the likely cause of any warning on its trajectory's energy.", "known_errors": ["Against 15 barriers of small molecules on Ru, Rh, Ir and NiAl, derived from measurements (three are those of functionals that match molecular beams, one of them RPBE), the mean absolute error was 0.41 eV (46% of the mean size) in rev-vdW-DF2, 0.50 (55%) in r²SCAN+rVV10, 0.35 (39%) in optB88-vdW and 0.16 (18%) in RPBE. On average rev-vdW-DF2 put the 7 from the gas 0.56 eV (77%) too low, the 5 splittings on the surface 0.29 eV (31%) too low and the 3 recombinations 0.28 eV (22%) too high. In rev-vdW-DF2, 29 differences between them of over 0.2 eV (0.87 on average) were 58% off, and 86% had the right sign. So rev-vdW-DF2 missed our pass mark (0.2 eV and 25%, with differences under 50% off and 85% right in sign). RPBE met it. Trends between faces are barely tested. No measured case had a halogen, a precursor or a large ligand, or was on Mo or a silicide.", "In all 26 whole reactions that were checked against tabulated enthalpies (of metal halides, carbonyls and RuO₄), all four methods put the way from the gaseous precursor to the film too far uphill, by a mean 1.6 to 1.9 eV a molecule (47% to 57% of the mean size). Their spread doesn't show this error, and how it's shared among the steps is unknown.", "A random 162 steps were searched again on PET-MAD alone, about three times as hard and from another seed. In rev-vdW-DF2 its top was over 0.1 eV lower (about 14% of a typical barrier) in 24, and that much higher in 11. Only 10 of the lower ones were converged saddles that lead to the products, and those were at most 0.5 eV lower.", "As a test of the program alone, VASP made r²SCAN+rVV10 single points on the same structures for 1099 steps of smaller fragments without spin. Its barriers differed from our DFT code's by a mean 0.004 eV (0.6% of their mean size), and by at most 0.03."], "outcome": "The top is a saddle that was converged on DFT's forces, with a negative curvature along its mode. DFT relaxations from its two sides gave the structures before and after it. Those could stop at 0.05 eV/Å, so either may be a shelf and no true minimum.", "top_above_the_reactants_eV": {"rev-vdW-DF2": 0.11, "r²SCAN+rVV10": 0.12, "optB88-vdW": 0.07, "RPBE": -0.08, "range": "0.20 eV, of values near zero (0.05 eV without RPBE)"}, "reaction_energy_eV": {"rev-vdW-DF2": -0.8, "r²SCAN+rVV10": -0.79, "optB88-vdW": -0.8, "RPBE": -1.25, "range": "0.46 eV, 51% of their mean size (0.01 eV without RPBE)", "signs": "agree"}, "rates": {"about": "By transition-state theory, at kT/h over the highest in free energy of the top and the two sides, with no tunnelling, diffusion or count of equivalent paths. Where two fragments meet, a constant is per site, and is to be multiplied by both coverages. The adsorbate's atoms vibrate harmonically on a rigid slab, with imaginary modes and those under 50 cm⁻¹ raised to that, which understates the entropy of what is loosely bound.", "°C": [200, 300, 400], "forward": {"rev-vdW-DF2_zero_point_change_to_the_top_eV": -0.01, "rev-vdW-DF2_prefactor_over_the_top_at_300_°C_per_s": "3.4e+12", "log10_rate_constant_per_s": {"rev-vdW-DF2": [11.5, 11.7, 11.8], "r²SCAN+rVV10": [11.4, 11.6, 11.7], "optB88-vdW": [11.9, 12.0, 12.1], "RPBE": [13.0, 13.1, 13.1], "range": [1.6, 1.5, 1.4], "range_without_RPBE": [0.5, 0.4, 0.4]}}, "backward": {"rev-vdW-DF2_zero_point_change_to_the_top_eV": 0.01, "rev-vdW-DF2_prefactor_over_the_top_at_300_°C_per_s": "4.1e+11", "log10_rate_constant_per_s": {"rev-vdW-DF2": [1.9, 3.5, 4.7], "r²SCAN+rVV10": [1.8, 3.5, 4.7], "optB88-vdW": [2.2, 3.9, 5.0], "RPBE": [-1.4, 1.0, 2.7], "range": [3.6, 2.9, 2.3], "range_without_RPBE": [0.4, 0.4, 0.3]}}}, "in_rev-vdW-DF2": {"apart": {"Zr(CH3CH(CH2)CH3)CpCl2*": "Zr to 4 Al and 1 Zr; C to 1 Al; Cl to 1 Al (×2)", "ZrCpCl2*": "Zr to 5 Al; Cl to 1 Al (×2)", "CH3CH(CH2)CH3*": "C to 1 Al"}, "along_the_path": {"before": {"eV_against_the_top_on_the_structures_mesh": -0.07, "parting_Zr1–C2_Å": 2.76, "bonded": "Zr to 4 Al and 1 Zr; C to 1 Al; Cl to 1 Al (×2)"}, "top": {"eV_against_the_top_on_the_structures_mesh": 0.0, "parting_Zr1–C2_Å": 3.13, "bonded": "Zr to 3 Al and 1 Zr; C to 1 Al; Cl to 1 Al (×2)"}, "after": {"eV_against_the_top_on_the_structures_mesh": -0.03, "parting_Zr1–C2_Å": 3.44, "bonded": "Zr to 2 Al and 1 Zr; C to 1 Al; Cl to 1 Al (×2)"}}, "at_the_top": {"bonds_to_the_slab_Å": {"Zr1–Al(s)": [2.92, 3.31, 3.33], "Zr1–Zr(s)": [3.46], "C2–Al(s)": [2.06], "Cl25–Al(s)": [2.38], "Cl26–Al(s)": [2.33]}, "own_bonds_Å": {"Zr1–H3": 2.26, "C2–C5": 1.54, "C5–C7": 1.53, "C5–C11": 1.53, "Zr1–C15": 2.55, "Zr1–C17": 2.56, "C15–C17": 1.42, "Zr1–C19": 2.53, "C17–C19": 1.42, "Zr1–C21": 2.49, "C19–C21": 1.43, "Zr1–C23": 2.54, "C15–C23": 1.41, "C21–C23": 1.42, "Zr1–Cl25": 2.59, "Zr1–Cl26": 2.62}, "bader_charge_e": -1.2, "bader_charges_e": {"Zr1": 1.59, "C2": -0.61, "C5": 0.07, "C7": 0.01, "C11": 0.02, "C15": -0.14, "C17": -0.12, "C19": -0.18, "C21": -0.17, "C23": -0.12, "Cl25": -0.79, "Cl26": -0.8}, "work_function_eV": {"clean": 4.21, "with_it": 3.93}, "d_band_centre_of_the_bonded_atoms_when_clean_eV": 1.24, "largest_move_of_a_slab_atom_Å": 0.41, "wavenumbers_cm-1": "27i 37 48 55 61 71 84 88 119 120 141 157 184 197 212 225 232 242 244 269 293 301 310 386 413 528 549 585 588 788 795 803 809 827 829 884 896 898 928 934 996 1011 1012 1051 1054 1056 1120 1138 1157 1189 1246 1280 1300 1331 1340 1355 1362 1363 1419 1428 1429 1429 1444 1452 2644 2818 2913 2924 2926 2975 2985 2990 3008 3120 3130 3135 3155 3160", "structure_Å": "Zr1 0.00 0.00 1.92; C2 -0.56 3.07 2.13; H3 -0.46 2.08 2.68; H4 0.37 3.58 2.42; C5 -1.77 3.77 2.80; H6 -2.69 3.55 2.21; C7 -1.56 5.28 2.82; H8 -0.70 5.53 3.47; H9 -2.45 5.80 3.21; H10 -1.34 5.69 1.82; C11 -2.02 3.26 4.22; H12 -2.24 2.19 4.24; H13 -1.13 3.44 4.85; H14 -2.87 3.79 4.69; C15 -0.27 -0.59 4.39; H16 -0.85 0.07 5.02; C17 -0.77 -1.71 3.66; H18 -1.80 -2.05 3.64; C19 0.31 -2.29 2.95; H20 0.27 -3.24 2.42; C21 1.48 -1.52 3.22; H22 2.47 -1.70 2.82; C23 1.12 -0.50 4.14; H24 1.79 0.26 4.55; Cl25 -2.56 0.26 2.21; Cl26 2.18 1.43 2.08; Zr(s) -0.37 0.35 -1.50; Al(s) -2.65 -0.66 0.02; Al(s) -0.28 -2.18 0.00; Al(s) 2.02 1.48 -0.24; Al(s) -0.53 2.96 0.08"}}, "notes": ["Whatever has over nine atoms other than H is in a wider cell than the rest. Each energy is taken against its own cell's clean slab.", "In RPBE the top lies below the reactants or the products, so the barrier is only the rise to the higher of those."], "run_times": ["a search for a fragment's poses with the learned potential PET-MAD (166 atoms): 1,837 s on 16 vCPUs (Intel Xeon).", "a search for a step's saddles with the learned potential PET-MAD (166 atoms): 3,466 s on 16 vCPUs (AMD EPYC).", "rev-vdW-DF2 search for a saddle and its ends in our DFT code, with the learned potential PET-MAD choosing the steps, 2 runs (166 atoms): 1,440 to 7,056 s each on 16 vCPUs (Intel Xeon).", "rev-vdW-DF2 relaxation of a slab in our DFT code (140 atoms): 65 s on 16 vCPUs (AMD EPYC).", "rev-vdW-DF2 single point on a slab in our DFT code, with a search for lower electronic states, 3 runs (140 to 166 atoms): 54 to 914 s each on 16 vCPUs (AMD EPYC, Intel Xeon).", "r²SCAN+rVV10 single point on a slab in our DFT code, with a search for lower electronic states, 2 runs (140 to 166 atoms): 168 to 318 s each on 16 vCPUs (AMD EPYC, Intel Xeon).", "optB88-vdW single point on a slab in our DFT code, with a search for lower electronic states, 2 runs (140 to 166 atoms): 67 to 87 s each on 16 vCPUs (AMD EPYC, Intel Xeon).", "RPBE single point on a slab in our DFT code, with a search for lower electronic states, 2 runs (140 to 166 atoms): 33 to 67 s each on 16 vCPUs (AMD EPYC).", "searches for saddles and their ends with a learned potential, and not DFT (166 atoms): 31 s on one shared H100.", "rev-vdW-DF2 force constants of an adsorbate by finite differences in our DFT code, 5 runs (166 atoms): 1,052 to 2,369 s each on 16 vCPUs (AMD EPYC, Intel Xeon)."]}